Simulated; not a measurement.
{"formula": "Ca3CoGa3", "space_group": "C2/m", "property": "orbital make-up of the electronic states", "method": {"name": "r²SCAN, with Löwdin's projections of the states", "program": "our DFT code", "known_error": "In our tests on 61 crystals, our DFT code and VASP agreed within 0.05 eV on a centre and 1 point on a share nine times in ten, but another choice of orbitals often changes a share by 10 to 60% of itself, and typically moves a centre by 0.1 eV, or by 0.3 for an early metal's d and 0.7 for a metal's p."}, "notes": ["Our DFT code projects the states on free atoms' orbitals, made orthogonal by Löwdin's method, and our own script averages over energy, so counts and shares are approximate.", "A shell's centre is the mean energy of the middle 80% of its filled states, over all its element's atoms, and its marks are the means around their 10% and 90% points. Its count includes its share of the bonds, so a formally empty shell has one too.", "Energies are from the Fermi level, and states are counted down to −12 eV, or −17 for Ga 4s and Ga 4p. A shell may have gaps between its marks, so its centre is a mean and needn't be a level. Weight in a distant band can pull a mark far out, and the centre too.", "Densities of states are of both spins, and are converged to about 5%, except beside narrow peaks and in dips. Those at the Fermi level are averaged over about 0.1 eV, so beside a steep edge they take in its tail.", "The rest of the states lies in shells that aren't named, such as most elements' outer s, or in no orbital, as between the atoms. Most metals' empty p shells aren't projected on, so their neighbours' counts and shares take in part of that weight.", "The empty d shell of Ca is projected on for the shares, and not for the counts.", "The d shell of Ca is wide enough to take in part of the neighbours' states, so its weight at the Fermi level can be too high.", "The remaining notes are on the crystal's structure and ground state.", "r²SCAN puts the magnetic metals Cr, Fe and Co too low in energy beside many of their compounds, so one that has been made can seem unstable, most of all where that element is among its competing phases.", "r²SCAN can give a metal moments that are too large, or that the real one lacks, and can choose the wrong order."], "caution": "The crystal's structure or ground state is in some doubt; see the notes after the results.", "values": {"filled_shells": {"Co 3d": {"electrons_per_atom": 7.8, "centre_eV": -2.04, "lower_mark_eV": -3.2, "upper_mark_eV": -0.7}, "Ga 4s": {"electrons_per_atom": 1.4, "centre_eV": -6.09, "lower_mark_eV": -7.9, "upper_mark_eV": -2.6}, "Ga 4p": {"electrons_per_atom": 2.9, "centre_eV": -1.75, "lower_mark_eV": -4.8, "upper_mark_eV": -0.3}}, "states_at_the_fermi_level_per_eV_per_atom": 0.5, "mean_states_per_eV_per_atom_in_ranges_from_the_fermi_level": {"−1.5 to 0 eV": 0.76, "−0.3 to 0 eV": 0.58, "0 to 0.3 eV": 0.5, "0 to 1.5 eV": 0.6}, "shares_at_the_fermi_level_percent": {"Ga 4p": 43, "Ca 3d": 28, "Co 3d": 20, "Ga 4s": 2, "the rest": 7}, "states_at_the_fermi_level_per_eV_per_atom_of_its_element": {"Ca 3d": 0.32, "Co 3d": 0.71, "Ga 4s": 0.028, "Ga 4p": 0.5}}, "structure": {"cell": {"a": 10.84, "b": 4.411, "c": 14.612, "beta": 111.88}, "sites": [["Ca", "4i", 0.0275, 0, 0.3866], ["Ca", "4i", 0.1017, 0, 0.9229], ["Ca", "4i", 0.2573, 0, 0.2309], ["Co", "4i", 0.2614, 0, 0.5898], ["Ga", "4i", 0.3419, 0, 0.453], ["Ga", "4i", 0.394, 0, 0.9204], ["Ga", "4i", 0.4324, 0, 0.7546]], "relaxed_in": "r²SCAN", "starting_structure": "a calculated one from the Alexandria database"}, "ground_state": {"method": "r²SCAN", "program": "our DFT code", "energy_above_hull_meV_per_atom": 72, "magnetic_order": "antiferromagnetic"}, "notes_on_the_results": {"notes": ["Within 1.5 eV of the Fermi level the density of states, per eV and atom and averaged over about 0.1 eV, is highest (0.91) at −0.35 eV. Within 1.5 eV of the Fermi level it is lowest (0.47) at +0.75 eV.", "The remaining notes are on the crystal's structure and ground state.", "In its magnetic order, a distortion shifts atoms by up to 0.02 Å, which is averaged out in the structure that is given."]}, "run_times": {"this_property": ["Our DFT code, r²SCAN single point with density of states, 2 runs (28 atoms, 105 k-points, 480-point k-mesh for the density of states, spin-polarised): 12 to 13 min each on 16 vCPUs (AMD EPYC).", "Of these, the runs added for the analysis of the shells (methods run: r²SCAN) used 3.1 vCPU-hours.", "Of these, the runs added for the analysis of the Fermi level (methods run: r²SCAN) used 3.4 vCPU-hours.", "A calculation may also rest on runs that weren't added for it."]}}